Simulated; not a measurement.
{"formula": "Pd8GaSn2", "space_group": "Immm", "property": "electric field gradients and quadrupole couplings", "method": {"name": "r²SCAN", "program": "our DFT code", "known_error": "In our tests on 74 crystals, 83 quadrupole couplings of various elements lay typically 10% from the measured ones, and within 25% four times in five, though small ones can be far off."}, "notes": ["The gradients are for atoms at rest. Vzz is the tensor's principal value of largest size. A coupling is the size of eQVzz/h, for the isotope's tabulated quadrupole moment Q (Stone, IAEA, INDC(NDS)-0833, 2021). A site's number counts its element's sites in the structure's order.", "Spin–orbit coupling is left out, which can move the gradients at and beside Sn. In our tests it moved some heavy elements' by next to nothing, and Bi's in Bi₂Se₃ by over half."], "caution": "Some of these results are doubtful; see the notes after them.", "structure": {"cell": {"a": 4.528, "b": 5.835, "c": 13.501}, "sites": [["Pd", "4g", 0, 0.2505, 0], ["Pd", "4i", 0, 0, 0.1767], ["Pd", "8l", 0, 0.2433, 0.3555], ["Ga", "2b", 0, 0.5, 0.5], ["Sn", "4j", 0.5, 0, 0.3226]], "relaxed_in": "r²SCAN", "starting_structure": "a calculated one from the Alexandria database"}, "values": {"sites": {"Pd1": {"Vzz_1e21_V_per_m2": -1.36, "asymmetry": 0.17, "isotope": "105Pd", "quadrupole_coupling_size_MHz": 21.7, "highest_NQR_line_MHz": 6.47}, "Pd2": {"Vzz_1e21_V_per_m2": 2.49, "asymmetry": 0.32, "isotope": "105Pd", "quadrupole_coupling_size_MHz": 39.7, "highest_NQR_line_MHz": 11.7}, "Pd3": {"Vzz_1e21_V_per_m2": 2.61, "asymmetry": 0.53, "isotope": "105Pd", "quadrupole_coupling_size_MHz": 41.7, "highest_NQR_line_MHz": 11.9}, "Ga": {"Vzz_1e21_V_per_m2": 4.9, "asymmetry": 0.87, "Vzz_axis": "along a", "isotope": "69Ga", "quadrupole_coupling_size_MHz": 20.3, "highest_NQR_line_MHz": 11.3}, "Sn": {"Vzz_1e21_V_per_m2": -5.93, "asymmetry": 0.06}}}, "ground_state": {"method": "r²SCAN", "program": "our DFT code", "energy_above_hull_meV_per_atom": 70, "magnetic_order": "none"}, "notes_on_the_results": {"notes": ["By Löwdin's projections, Ga's p orbital along the axis of Vzz holds 0.71 electrons, and the two across it 0.75 each on average. These counts move charge from anions to cations, so they compare only between sites with like neighbours, and to about 0.03 electron. In our tests an imbalance of under 0.2 electron followed the gradient poorly.", "The gradient at Pd1, Pd2 and Pd3 is what is left of large parts that cancel. In our repeats of gradients over 0.3 × 10²¹ V/m² that passed our other checks, our DFT code's and VASP's sizes differed by over a quarter at 3 of 36 sites of Pd and 12 of 55 of Pt.", "At Pd1, Pd2, Pd3 and Sn, a coarser mesh of k-points may change the gradient by up to a quarter, or by 0.04 × 10²¹ V/m² where it is small.", "Where the asymmetry is near 1, Vzz's sign and axis say little."]}, "run_times": {"this_property": ["Our DFT code, r²SCAN single point with electric field gradients (11 atoms, 1,125 k-points): 10 s on 16 vCPUs (AMD EPYC).", "Our DFT code, r²SCAN single point with electric field gradients (11 atoms, 480 k-points): 51 s on 4 vCPUs (Intel Xeon).", "Our DFT code, r²SCAN single point (11 atoms, 480 k-points): 55 s on 4 vCPUs (Intel Xeon).", "Together these used 9.7 vCPU-minutes."]}}